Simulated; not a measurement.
{"material": "amorphous Ta₂O₅", "defect": "V in place of Ta", "method": "These results are calculated by density functional theory, in the hybrid HSE06 unless a key names another functional. The film is modelled by 6 periodic cells, with no surface, which were chosen from 8 for a low energy and a wide gap. First the learned potential PET-MAD-S 1.6 quenched them from the melt at about 70 K/ps, with springs to keep hot anions from pairing. r²SCAN then aged each by keeping whichever of over 100 local disturbances lowered it, and r²SCAN+rVV10 relaxed it to zero stress. Plain r²SCAN then relaxed its atoms once more. Each site is a random Ta atom of a cell. The film only relaxes about the defect, and isn't melted or annealed with it, so an impurity that was there during growth may be bonded otherwise. Our plane-wave PAW DFT code relaxed each charge at fixed volume and spin, first in r²SCAN (500 eV) from distorted starts and from the neighbouring charges' structures, and then in HSE06 (450 eV) from the best of those, at Γ. Spin–orbit coupling and zero-point motion are left out. Charged cells have Kumagai and Oba's correction, and vertical levels that of Gake et al., both in our own code, with the film's dielectric constants from perturbation theory in r²SCAN, at Γ in one to three of its cells.", "known_error": "In our tests, mostly on vacancies, H and main-group guests in oxides and nitrides, a site's thermodynamic level in HSE06 moved by 0.05 eV in VASP at the same structures (root mean square), by 0.2 in a cell four times as large, and by 0.2 with 60% more starts, which moved a mean of six sites by 0.1. Most hardly moved, and a few by 1 eV or more. Those starts moved HSE06's vertical levels by 0.4 eV, and formation energies in both HSE06 and r²SCAN by 0.2, apart from two sites in Si₃N₄. Where we compared them, HSE06's gaps of such cells lay from about 1.5 eV under measured ones (SiO₂ and AlN) to about 1 over (Nb₂O₅), so whether a level near an edge is in a real film's gap isn't settled.", "check_against_measurements": "In HSE06, eleven vertical levels in amorphous oxides were 0.9 eV from measured absorption, photoemission and detrapping energies (root mean square), which misses our bar of 0.6, though an absorption also has the attraction that these leave out. The error in a change was 1.2 eV, against 2.1 for predicting none. HSE06's thermodynamic levels in two silicate glasses failed against redox potentials in melts: under 80% of pairs were in order, and changes were worse than predicting none. A melt compensates each charge and these cells don't, and the errors follow the defect's charge, by about 1 eV for each unit.", "definitions": "A level is the Fermi level at which two relaxed charges are equal in energy, whatever barrier lies between them. A vertical level keeps the atoms of its first charge, and has no attraction between electron and hole. Each method's edges are its own highest filled and lowest empty levels of the same cell with nothing added. They can be tail states, and they and the film's own traps can lie on the miscoordinated atoms that a fast quench leaves. U is the level at which a charge gains an electron less that at which it loses one. It is given only at sites where every carrier is on or beside the defect, and the spin on the V changes in both steps with no bond between anions made or broken, so its mean needn't be the difference of the mean levels. A carrier counts as spread if under about half of it lies in a sphere of 15 atoms' volume. So small a cell can't hold a shallow, hydrogen-like state. A state with no unpaired electron is spin-restricted. Each method has its own state of each charge, which is the lowest that it found, except that one with a spread carrier has to be 0.7 eV lower to count, and one with a carrier trapped elsewhere 0.5 eV. Charges that weren't tried can be lower, as the film itself can trap further carriers. A bond is any contact within 0.45 Å of the covalent radii's sum that no third atom bridges at over 80°. Formation energies have the Fermi level at the method's own valence edge, and exchange atoms with bcc V and bcc Ta. They leave out what the glass itself gained, where undoing the defect shows a gain. If the V held all the change, its formal valence would be the charge plus 5. An atom's spin or share is that in its Voronoi cell.", "charges_tried": ["+1", "0", "−1", "−2", "−3"], "site": "4 of 6", "place_angstrom": [10.72, 8.1, 11.14], "bonds_of_the_Ta_that_was_there_in_r2scan": "O at 1.89, O at 1.91, O at 1.94, O at 1.98, O at 2.06, O at 2.13 Å", "the_host_cells_atoms_by_number_of_bonds_in_r2scan": {"O": {"2": 60, "3": 15}, "Ta": {"4": 1, "5": 14, "6": 14, "7": 1}}, "structure_before_relaxing_made_from_the_r2scan_host": {"lattice_angstrom": [[11.385, -0.149, 0.019], [-0.15, 11.592, -0.033], [0.018, -0.032, 11.585]], "positions_angstrom": {"O1": [10.08, 2.67, 7.03], "O2": [6.6, 0.81, 3.03], "O3": [1.36, 6.99, 7.25], "O4": [3.78, 0.42, 7.86], "O5": [0.48, 7.33, 9.8], "O6": [8.26, 4.22, 11.68], "O7": [0.49, 2.14, 9.58], "O8": [6.89, 9.37, 9.47], "O9": [7.6, 3.61, 7.08], "O10": [2.51, 10.36, 0.51], "O11": [4.69, 9.65, 7.81], "O12": [7.02, 8.35, 1.96], "O13": [11.04, 9.82, 5.12], "O14": [7.84, -1.3, 3.63], "O15": [6.18, 9.3, 5.57], "O16": [6.3, 3.47, 1.63], "O17": [4.39, 12.11, 4.33], "O18": [3.3, 6.65, 11.03], "O19": [7.62, 5.57, 5.23], "O20": [2.9, 8.93, 9.8], "O21": [3.16, 3.26, 3.51], "O22": [10.96, 4.2, 2.57], "O23": [5.86, 11.61, 6.14], "O24": [5.0, 9.76, 3.15], "O25": [5.49, 5.91, 6.39], "O26": [0.71, 3.21, 4.6], "O27": [2.99, 5.38, 8.45], "O28": [10.39, 6.23, 0.28], "O29": [1.05, 8.03, 0.74], "O30": [7.23, 1.32, 10.94], "O31": [9.91, 0.61, 10.91], "O32": [1.83, 5.92, 3.08], "O33": [3.13, 7.97, 2.15], "O34": [2.7, 1.44, 5.53], "O35": [10.83, 11.57, 8.2], "O36": [8.93, 3.02, 9.53], "O37": [5.44, 6.15, 1.56], "O38": [9.92, 4.56, 5.12], "O39": [10.57, 9.06, 7.38], "O40": [4.81, 8.71, 12.05], "O41": [4.74, -0.13, -0.85], "O42": [8.76, 2.34, 4.22], "O43": [1.4, 4.73, 10.34], "O44": [5.26, 4.44, 10.68], "O45": [5.44, 7.28, 4.06], "O46": [7.19, 8.03, 7.38], "O47": [10.53, 6.99, 5.65], "O48": [8.61, 5.39, 2.57], "O49": [8.7, 2.24, 1.59], "O50": [7.46, 10.57, 0.38], "O51": [10.63, 3.26, 0.09], "O52": [1.69, 3.47, 1.33], "O53": [5.51, 6.9, 9.08], "O54": [4.97, 2.94, 6.67], "O55": [10.93, 4.89, 8.23], "O56": [8.29, 5.77, 8.56], "O57": [1.56, 8.15, 4.63], "O58": [6.59, 11.63, 8.61], "O59": [1.82, 9.71, 7.11], "O60": [1.99, 11.42, 9.68], "O61": [3.05, 2.33, 10.8], "O62": [9.18, 7.98, 10.01], "O63": [1.12, 0.97, 0.16], "O64": [9.67, 8.7, 1.1], "O65": [7.14, 6.5, 11.04], "O66": [0.72, 9.73, 2.76], "O67": [3.63, 1.03, 1.75], "O68": [6.24, 3.42, 4.28], "O69": [1.26, 0.86, 3.19], "O70": [10.63, 0.6, 5.22], "O71": [8.32, 10.63, 6.8], "O72": [10.82, 6.96, 3.08], "O73": [11.19, 9.85, 10.6], "O74": [8.25, 7.74, 4.51], "O75": [9.77, 11.05, 2.4], "Ta76": [10.14, 10.75, 6.67], "Ta77": [4.39, 1.2, 6.33], "Ta78": [9.17, 4.08, 8.09], "Ta79": [6.02, 10.81, 4.24], "Ta80": [3.07, 0.58, 0.01], "Ta81": [1.41, 4.15, 3.03], "Ta82": [7.3, 2.46, 2.95], "Ta83": [11.18, 10.98, 3.55], "Ta84": [1.27, 3.03, 11.06], "Ta85": [6.26, 4.25, 5.96], "Ta86": [4.24, 5.78, 9.75], "Ta87": [8.92, 2.14, 11.29], "Ta88": [6.42, 4.98, 0.48], "Ta89": [9.8, 4.78, 1.17], "Ta90": [3.02, 1.44, 3.56], "Ta91": [6.43, 11.18, 10.41], "Ta92": [1.08, 5.91, 8.8], "Ta93": [5.16, 7.96, 2.25], "Ta94": [10.33, 2.7, 5.2], "Ta95": [8.29, 9.75, 1.81], "Ta96": [1.19, 7.81, 2.8], "Ta97": [0.49, 8.29, 6.22], "Ta98": [2.96, 10.22, 8.42], "Ta99": [6.54, 9.98, 7.49], "Ta100": [7.51, 7.32, 9.38], "Ta101": [2.94, 8.55, 11.71], "Ta102": [0.22, 0.26, 10.04], "Ta103": [6.63, 7.31, 5.51], "Ta104": [9.4, 6.22, 4.26], "V105": [10.72, 8.1, 11.14]}}, "gap_in_hse06_ev": 5.05, "gap_in_r2scan_ev": 3.94, "levels": [{"charges": "+1/0", "above_valence_edge_in_hse06_ev": 0.89, "below_conduction_edge_in_hse06_ev": 4.16, "above_valence_edge_in_r2scan_ev": 0.17, "notes_on_hse06": ["Here the spin changes on the atoms beside the V, and hardly on the V itself."]}, {"charges": "0/−1", "above_valence_edge_in_hse06_ev": 2.51, "below_conduction_edge_in_hse06_ev": 2.54, "above_valence_edge_in_r2scan_ev": 2.2}, {"charges": "−1/−2", "above_valence_edge_in_hse06_ev": 3.24, "below_conduction_edge_in_hse06_ev": 1.81, "above_valence_edge_in_r2scan_ev": 2.78}, {"charges": "−2/−3", "above_valence_edge_in_hse06_ev": 4.9, "below_conduction_edge_in_hse06_ev": 0.15}], "vertical_levels": [{"from_charge": "+1", "to_charge": "0", "above_valence_edge_in_hse06_ev": 2.52, "below_conduction_edge_in_hse06_ev": 2.53}, {"from_charge": "0", "to_charge": "−1", "above_valence_edge_in_hse06_ev": 3.89, "below_conduction_edge_in_hse06_ev": 1.17}, {"from_charge": "−1", "to_charge": "0", "above_valence_edge_in_hse06_ev": 1.34, "below_conduction_edge_in_hse06_ev": 3.71}, {"from_charge": "−1", "to_charge": "−2", "above_valence_edge_in_hse06_ev": 4.46, "below_conduction_edge_in_hse06_ev": 0.59}, {"from_charge": "−2", "to_charge": "−1", "above_valence_edge_in_hse06_ev": 2.23, "below_conduction_edge_in_hse06_ev": 2.82}, {"from_charge": "−3", "to_charge": "−2", "above_valence_edge_in_hse06_ev": 4.22, "below_conduction_edge_in_hse06_ev": 0.83}], "u_by_charge_in_hse06_ev": {"−1": 0.73, "−2": 1.66}, "states_in_hse06": [{"charge": "+1", "unpaired_electrons": 1, "carriers": "on or beside the defect", "lowest_of_the_charges_tried_at_fermi_levels": "below 0.89 eV", "formation_energy_in_r2scan_ev": 2.78, "correction_included_in_hse06_ev": -0.05, "bonds_of_the_added_V": "O at 1.67, O at 1.70, O at 1.78, O at 1.89, O at 2.06, O at 2.38 Å", "atoms_with_most_spin": [{"atom": "O29", "spin": 0.89, "from_the_added_atom_angstrom": 2.4, "bonds": "Ta at 2.18, Ta at 2.23, V at 2.38 Å"}], "other_minima": [{"uncorrected_energy_over_this_in_hse06_ev": 0.2, "unpaired_electrons": 1}, {"uncorrected_energy_over_this_in_hse06_ev": 0.29, "unpaired_electrons": 1}], "unpaired_electrons_tried_in_either_method": [1], "starts": {"HSE06": 3, "r²SCAN": 15}, "largest_force_ev_per_angstrom": 0.021, "relaxed_positions_of_atoms_that_moved_over_0.15_angstrom": {"O3": [1.27, 7.0, 7.4], "O5": [0.44, 7.43, 9.97], "O22": [11.04, 4.36, 2.44], "O38": [9.94, 4.53, 4.95], "O48": [8.68, 5.52, 2.52], "O55": [10.86, 4.97, 8.43], "O57": [1.62, 8.09, 4.76], "O64": [9.66, 8.7, 0.91], "O73": [11.07, 9.76, 10.56], "O75": [9.84, 10.9, 2.41], "Ta89": [9.84, 4.92, 1.09], "Ta92": [1.0, 6.0, 8.99], "Ta96": [1.29, 7.78, 2.97], "V105": [10.52, 8.21, 10.99]}}, {"charge": "0", "unpaired_electrons": 0, "lowest_of_the_charges_tried_at_fermi_levels": "above 0.89 eV and below 2.51 eV", "formation_energy_in_r2scan_ev": 2.95, "bonds_of_the_added_V": "O at 1.67, O at 1.71, O at 1.79, O at 1.89, O at 2.04, O at 2.46 Å", "unpaired_electrons_tried_in_either_method": [0], "starts": {"HSE06": 1, "r²SCAN": 7}, "largest_force_ev_per_angstrom": 0.021, "relaxed_positions_of_atoms_that_moved_over_0.15_angstrom": {"O5": [0.41, 7.4, 9.92], "O22": [11.01, 4.33, 2.46], "O28": [10.34, 6.35, 0.2], "O55": [10.89, 4.96, 8.36], "O64": [9.69, 8.71, 0.92], "Ta89": [9.82, 4.92, 1.1], "Ta92": [1.01, 6.0, 8.93], "V105": [10.54, 8.19, 11.0]}}, {"charge": "−1", "unpaired_electrons": 1, "carriers": "on or beside the defect", "lowest_of_the_charges_tried_at_fermi_levels": "above 2.51 eV and below 3.24 eV", "formation_energy_in_r2scan_ev": 5.15, "correction_included_in_hse06_ev": 0.16, "bonds_of_the_added_V": "O at 1.72, O at 1.91, O at 1.93, O at 1.94, O at 2.02, O at 2.13 Å", "atoms_with_most_spin": [{"atom": "V105", "spin": 0.96}], "unpaired_electrons_tried_in_either_method": [1], "starts": {"HSE06": 1, "r²SCAN": 7}, "largest_force_ev_per_angstrom": 0.033}, {"charge": "−2", "unpaired_electrons": 2, "carriers": "on or beside the defect", "lowest_of_the_charges_tried_at_fermi_levels": "above 3.24 eV and below 4.90 eV", "formation_energy_in_r2scan_ev": 7.94, "correction_included_in_hse06_ev": 0.43, "bonds_of_the_added_V": "O at 1.94, O at 1.96, O at 1.97, O at 2.00, O at 2.00, O at 2.15 Å", "atoms_with_most_spin": [{"atom": "V105", "spin": 1.79}], "unpaired_electrons_tried_in_either_method": [0, 2], "starts": {"HSE06": 1, "r²SCAN": 9}, "largest_force_ev_per_angstrom": 0.024}, {"charge": "−3", "unpaired_electrons": 3, "carriers": "on or beside the defect", "lowest_of_the_charges_tried_at_fermi_levels": "above 4.90 eV", "correction_included_in_hse06_ev": 0.87, "bonds_of_the_added_V": "O at 2.02, O at 2.04, O at 2.05, O at 2.05, O at 2.06, O at 2.17 Å", "atoms_with_most_spin": [{"atom": "V105", "spin": 2.47}], "other_minima": [{"uncorrected_energy_over_this_in_hse06_ev": 0.26, "unpaired_electrons": 1, "carriers": "some trapped elsewhere in the film"}], "unpaired_electrons_tried_in_either_method": [1, 3], "starts": {"HSE06": 4, "r²SCAN": 10}, "largest_force_ev_per_angstrom": 0.032, "relaxed_positions_of_atoms_that_moved_over_0.15_angstrom": {"O3": [1.32, 6.87, 7.13]}}]}